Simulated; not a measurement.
{"formula": "ZnCoI4", "space_group": "I4_1/a", "property": "magnetic ground state among collinear orders", "method": {"name": "r²SCAN+U+rVV10 (U = 2.3 eV on Co)", "program": "dft", "known_error": "On oxides and halides with a U in our tests, it told rightly whether a magnet has a net moment or is an antiferromagnet in 158 of 184, missed measured ordered moments by 0.3 μB on average, and gave an order to 10 of 11 that really have none. Its competing phases and elements may have used any of our builds. Put on one zero, their energies agreed within 0.13 meV per atom in nine of ten, but about one magnetic run in fifty ended in another state."}, "notes": ["The moments are spins alone, and a site's is that within a sphere whose radius is about 0.4 of its atom's shortest bond.", "The values with spin–orbit coupling rest on a further run, with no atom moved and the spins started along c. All the others leave it out.", "In our tests on five chlorides and bromides, the gap in r²SCAN with a U was up to 1.5 eV too narrow."], "caution": "Some of these results are doubtful; see the notes after them.", "values": {"magnetic_order": "antiferromagnetic", "kind_of_order_is_decided_in_this_method": true, "net_moment_μB_per_formula_unit": 0.0, "site_moments_μB": {"Co": [2.59, -2.59], "I": [0.03, -0.03]}, "with_spin_orbit": {"sizes_of_spin_moments_μB": {"Co": 2.58}}, "without_it_on_the_same_k_points": {"sizes_of_spin_moments_μB": {"Co": 2.59}}, "list_of_orders": [{"order": "the ground state's order (spins opposed in half of the Co–Co pairs at 5.86 Å and 1/4 at 6.89 Å)", "energy_meV_per_magnetic_atom": -3.9}, {"order": "spins opposed in half of the Co–Co pairs at 5.86 Å and 3/4 at 6.89 Å", "energy_meV_per_magnetic_atom": -3.1}, {"order": "spins opposed in none of the Co–Co pairs at 5.86 Å and all at 6.89 Å", "energy_meV_per_magnetic_atom": -2.1}, {"order": "spins opposed in all of the Co–Co pairs at 5.86 Å and half at 6.89 Å", "energy_meV_per_magnetic_atom": -1.3}, {"order": "parallel spins", "energy_meV_per_magnetic_atom": 0}]}, "structure": {"origin_choice": 2, "cell": {"a": 5.865, "c": 24.92}, "sites": [["Zn", "4a", 0, 0.25, 0.125], ["Co", "4b", 0, 0.25, 0.625], ["I", "16f", 0.2495, 0.0004, 0.5608]], "relaxed_in": "r²SCAN+U+rVV10 (U = 2.3 eV on Co)", "starting_structure": "a calculated one from the Alexandria database"}, "ground_state": {"method": "r²SCAN+U+rVV10", "program": "dft", "energy_above_hull_meV_per_atom": 5}, "notes_on_the_results": {"notes": ["By their coarse meshes of k-points, the list's energies can be several meV off.", "Spins are opposed in half of the Co–Co pairs at 5.86 Å and in 1/4 at 6.89 Å. The spins form (101) layers 1.4 to 4.3 Å apart, two up and two down.", "This is the lowest state found from 11 collinear starts. The list's distances and energies, per Co, are from rougher runs with fewer k-points, on the structure relaxed from parallel spins. With the full k-points, and relaxed only where that promised a gain, this state lies 3.9 meV per Co below parallel spins. Relaxing this order promised next to no gain, so its structure is the one to which the parallel start relaxed. The list leaves out further states, from −1.1 up.", "The electrons with a U may settle in several states, and this is the lowest that a search found in this cell."]}}